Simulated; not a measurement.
{"formula": "RaMn(CO3)F2", "space_group": "P6_3/m", "property": "refractive index and optical absorption", "method": {"name": "r²SCAN+U by independent particles, moved to HSE06's gap, without excitons, local fields, phonons or spin–orbit coupling", "program": "dft", "known_error": "We have no test on magnets, and in our tests on 54 other crystals with direct gaps over 1.2 eV, it missed the refractive index measured below the gap by 3% on average."}, "notes": ["In a magnet one shift for all transitions is crude, and those within an ion's own shell, which colour many such crystals, are missing.", "The onsets share the error of HSE06's gap. We have no test on such salts of divalent manganese, and in our tests on ten ionic halides without moments, to which it gave 4 to 6 eV, HSE06 was 1.1 to 2.6 eV narrower than the measured band gap.", "The remaining notes are on the crystal's structure and ground state.", "Nearly all the compounds of Ra from which the hull is built are copies of like elements' compounds, so a missing competing phase is likelier than usual.", "In our tests on oxides of divalent Mn or Ni, the gap in r²SCAN with a U was mostly too narrow, by up to 1.8 eV.", "r²SCAN+U can choose the wrong magnetic order, or give one to a crystal that really has none."], "structure": {"cell": {"a": 4.971, "c": 10.152}, "sites": [["Ra", "2b", 0, 0, 0], ["Mn", "2c", "1/3", "2/3", 0.25], ["C", "2d", "2/3", "1/3", 0.25], ["O", "6h", 0.378, 0.124, 0.25], ["F", "4f", "1/3", "2/3", 0.0474]], "relaxed_in": "r²SCAN+U (U = 1.7 eV on Mn)", "starting_structure": "a guess, made by putting other elements into another crystal's structure, with its cell estimated from like compounds, by learned potentials and a fit to DFT's volumes"}, "values": {"refractive_index_at_long_wavelengths": 1.67, "electronic_permittivity": 2.78, "refractive_index_at_589_nm": 1.68, "refractive_index_at_589_nm_by_polarisation": {"across c": 1.71, "along c": 1.62}, "birefringence_at_long_wavelengths": 0.094, "birefringence_at_589_nm": 0.099, "abbe_number": 66, "onset_of_direct_absorption_at_1_per_μm_eV": 6.03, "onset_above_band_gap_eV": 0.55, "onset_of_direct_absorption_at_10_per_μm_eV": 7.24, "direct_absorption_at_589_nm_per_μm": 0, "efficiency_of_an_ideal_solar_cell_0.5_μm_thick_by_direct_absorption_percent": 0.0}, "ground_state": {"method": "r²SCAN+U", "program": "dft", "energy_above_hull_meV_per_atom": 0, "magnetic_order": "antiferromagnetic"}, "notes_on_the_results": {"notes": ["Every transition is moved up by 1.02 eV, which makes the least direct gap 5.55 eV, as in HSE06. The band gap in HSE06 is 5.49 eV, and without phonons nothing is absorbed between the two.", "The transition across r²SCAN+U's least direct gap is forbidden or nearly so: its Kane energy 2|p|²/m is under 0.01 eV. The first transition at that point whose mean Kane energy is 1 eV or more lies 2.35 eV higher.", "Direct absorption that is under 1 per μm, but can still matter in a thick piece, begins at the least direct gap of 5.55 eV.", "Some polarisation reaches 1 per μm at 5.78 eV, and at 6.21 eV all of them do, a spread of 0.43 eV. By axis, it is first reached at 6.18 eV across c and 5.78 eV along c. In between, the strongest absorption falls back to 1.2 per μm, at 5.98 eV.", "Up to 13 eV, the mean ε₂, smoothed by 0.1 eV, has peaks of 0.72 at 7.5 eV, 3.5 at 8.5 eV, 2.9 at 9.4 eV and 2.9 at 11.9 eV."]}, "run_times": {"this_property": ["HSE06 single point with band energies (32 atoms, 8 k-points, bands at 3 k-points, spin-polarised): 68 s on 32 vCPUs (Intel Xeon).", "r²SCAN+U single point with independent-particle optics, 2 runs (32 atoms, 128 k-points, spin-polarised): 2.9 min (1 k-point for the optics, 100 empty bands) and 1.9 h (134 empty bands, k·p interpolation between the k-points) on 16 vCPUs (Intel Xeon).", "Together these used 32 vCPU-hours."]}}